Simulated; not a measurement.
{"material": "amorphous SiO₂/largely crystalline HfO₂ with an oxide layer of La, at 3.6×10¹⁴ cations/cm²", "family": "thinner and thicker dipole layers between amorphous silica and largely crystalline hafnia", "design": {"dopant": "La", "codopant": null, "share": 50, "cations": 4}, "added_cations_1e14_per_cm2": {"La": 3.63}, "method": "Learned potentials made this structure. NEP89 quenched the two films, and PET-MAD relaxed them, and then, with every mass set to 25 u, melted the middle of the stack at 5000 K, held it at 3200 K for 4.5 ps, cooled it to 1400 K in 9 ps and then to 100 K, and relaxed it. r²SCAN at 500 eV (PAW, Γ point, dipole correction) then relaxed it for up to 12 steps, towards 0.12 eV/Å. Atoms tagged 0 stayed where the potentials put them, and those tagged 2 moved as one body. The undoped stacks' and crystalline oxides' values were calculated beforehand in the DFT code, with the same PAW files. A threshold shift is the vacuum step of a blank, which is the same stack with a layer of HfO₂, less this stack's. The blank's layer has as many cations as this one. What HSE06 adds to the blank is taken from a blank with eight. No cell was tested for whether bonds still join the silica to the hafnia.", "check_against_measurements": "At this dose the method failed its check. With La, Al and Y, mean shifts from the blank were 0.165 V off, where predicting no shift gives 0.166, though the three came out in the measured order. From the stack with no layer, which wasn't the check's zero, they were 0.05 V off. The measured values were interpolated or scaled from other doses, and the other elements and quantities are unchecked at this one. Measured with La alone, in other stacks: −55 mV for each 10¹⁴/cm² (Suarez-Segovia et al., IEEE Electron Device Letters), and −0.35 V from a cap of unknown dose (Sato et al., VLSI Symposium 2008).", "limits": "There is no silicon channel, gate metal or fixed charge, and the layer was put at the interface by hand. The potentials have no explicit long-range electrostatics. PET-MAD's energies favour large dipoles more than r²SCAN's do, so it probably exaggerates differences between layers. The slab's free faces can set its gap. The melt's height is fixed by an assumed volume for each oxide, which the added thickness mostly repeats.", "note": "This is one small glass. Its step scatters from glass to glass by 0.6 to 1.2 V, depending on the layer, so only the mean of many is a prediction. A state's shares are as the DFT code divides it among the atoms, and another division would give other shares.", "zero_of_the_shifts": "The blank only adds HfO₂ to HfO₂, which should shift nothing, yet its vacuum step lies 0.21 ± 0.05 V from that of the stack with no layer, for an unknown cause. So the zero of these shifts is unsure by about that much, and those from the blank were mostly more negative than the measured ones.", "threshold_shift_of_all_cells_V": {"mean": -0.358, "standard_error": 0.069, "cells": 128, "mean_from_the_stack_with_no_layer": -0.145}, "r2SCAN": {"vacuum_step_hafnia_less_silica_eV": -1.079, "slab_gap_eV": 4.357, "highest_filled_state_shares": {"O": 0.92, "Si": 0.02, "Hf": 0.02, "La": 0.04}, "lowest_empty_state_shares": {"O": 0.21, "Si": 0.01, "Hf": 0.06, "La": 0.72}, "threshold_shift_V": -0.431, "largest_force_left_eV_per_angstrom": 0.119, "dopants": {"La": {"effective_coordination_number": 4.6, "oxygen_bond_angstrom": 2.373, "share_of_its_oxygens_on_Si": 0.62, "share_of_its_oxygens_on_Hf": 0.62}}, "Si_O_Si_bridges": 41, "oxygens_on_one_Si": 15, "O_O_bonds": 0}, "structure_from_the_learned_potentials": {"cell_angstrom": [10.5, 10.5, 28.0], "elements": "O O O O O O Si O Si Si Si O O O O O Si Si Si O O O O O O Si Si Si O O O Si O O O O Si O O O O Si O O O O Si Si O O Si Si O O Si O O O O O Si Si Si Si O O O Si O O O Si O O Hf O O Hf O Hf O O O Hf O Hf O O O O Hf O Hf Hf Hf Hf O O O O O O Hf O O O Hf O Hf O O O O Hf O O Hf Hf O O O Hf O O Hf O Hf O O O Hf Hf O O O Hf Hf O O O O Hf O O O La La O O O O La La O", "tags": "1011100110110100010100100110001000010111100100001000111100111110010101012111221222212211122121112112112221111211222212122112211221112212211122211111111111", "positions_angstrom": [[8.084, 2.739, 9.596], [5.072, 6.774, 6.397], [5.069, 6.352, 10.064], [7.588, 4.626, 11.345], [0.766, 8.305, 11.959], [7.881, 7.636, 6.06], [1.552, 8.604, 6.402], [2.246, 3.705, 13.962], [4.393, 4.939, 9.585], [4.148, 9.952, 6.235], [6.988, 0.68, 11.561], [3.274, 4.263, 10.49], [2.979, 3.093, 6.304], [3.568, 7.637, 14.834], [3.766, 5.393, 8.127], [9.77, 1.144, 8.491], [4.413, 2.364, 6.536], [4.961, 8.629, 18.036], [8.202, 1.289, 8.895], [5.732, 3.961, 9.558], [1.189, 4.68, 7.886], [5.832, 3.13, 6.228], [3.872, 0.626, 10.216], [2.469, 7.542, 7.267], [9.342, 5.638, 5.339], [0.661, 6.767, 11.43], [4.501, 9.852, 11.025], [9.357, 4.074, 5.785], [6.7, 7.83, 8.251], [0.802, 9.751, 7.266], [1.04, 6.615, 9.845], [0.252, 5.694, 8.747], [4.373, 0.968, 5.687], [9.897, 6.681, 7.746], [2.63, 5.498, 5.804], [7.586, 7.052, 10.426], [3.447, 0.871, 8.689], [6.509, 2.235, 11.538], [0.9, 10.026, 9.993], [5.858, 6.117, 15.504], [9.616, 6.4, 11.836], [7.42, 2.819, 6.508], [1.883, 1.278, 8.505], [8.108, 3.674, 14.703], [0.444, 3.66, 5.697], [4.423, 2.023, 8.124], [1.805, 4.212, 6.429], [0.62, 0.262, 8.505], [5.374, 8.81, 10.188], [3.784, 10.035, 7.827], [9.432, 7.019, 6.206], [6.34, 7.835, 6.674], [8.147, 0.278, 12.578], [9.549, 5.07, 9.675], [6.168, 7.476, 9.743], [1.576, 5.797, 12.303], [8.34, 2.939, 5.099], [7.462, 1.465, 7.441], [1.283, 8.379, 18.814], [5.606, 10.422, 12.054], [4.357, 6.562, 15.786], [8.548, 5.786, 10.787], [9.692, 3.33, 14.579], [3.541, 6.37, 6.852], [8.438, 3.956, 7.183], [7.517, 0.287, 9.992], [2.795, 9.296, 5.53], [6.925, 3.41, 10.502], [5.598, 9.187, 6.11], [1.234, 0.253, 12.65], [0.24, 7.899, 5.663], [1.526, 9.666, 11.477], [7.824, 3.114, 20.882], [6.866, 4.852, 17.888], [2.545, 6.546, 18.739], [4.27, 7.26, 17.299], [7.823, 10.115, 20.883], [3.985, 1.36, 21.38], [10.182, 3.145, 13.064], [1.32, 6.609, 22.475], [7.867, 1.362, 22.84], [10.352, 6.611, 21.081], [10.351, 3.111, 21.083], [7.624, 3.013, 18.678], [2.614, 4.86, 22.851], [1.32, 3.109, 22.475], [10.374, 4.618, 15.401], [1.224, 1.426, 18.988], [9.149, 6.647, 17.249], [7.867, 4.862, 22.838], [6.574, 3.109, 22.469], [4.041, 3.078, 17.483], [9.237, 4.86, 21.367], [2.522, 3.197, 18.786], [5.015, 1.248, 17.53], [7.724, 10.08, 18.717], [0.174, 1.36, 22.896], [3.311, 5.317, 15.923], [3.754, 1.254, 19.204], [5.428, 1.359, 22.901], [1.205, 6.575, 17.074], [3.854, 8.439, 19.319], [1.32, 10.109, 22.476], [0.173, 4.861, 22.897], [2.574, 6.613, 20.894], [6.59, 2.452, 16.909], [10.373, 4.88, 17.512], [6.057, 9.849, 17.438], [3.333, 3.22, 15.519], [10.35, 10.109, 21.084], [1.178, 10.3, 17.0], [5.095, 3.516, 14.775], [5.098, 10.11, 21.088], [6.574, 6.609, 22.469], [2.614, 1.363, 22.852], [5.427, 8.359, 22.9], [2.299, 10.169, 18.807], [9.237, 1.36, 21.368], [9.006, 1.282, 19.129], [2.572, 3.114, 20.892], [7.825, 6.614, 20.882], [7.764, 6.517, 18.737], [3.712, 4.964, 19.283], [2.615, 8.362, 22.849], [3.986, 8.359, 21.378], [9.099, 10.112, 17.145], [10.41, 8.369, 17.267], [5.427, 4.86, 22.9], [7.866, 8.361, 22.837], [6.482, 1.295, 19.051], [10.368, 1.441, 17.45], [6.581, 4.196, 15.785], [0.173, 8.358, 22.897], [5.098, 3.11, 21.088], [3.753, 9.789, 17.373], [6.574, 10.108, 22.47], [9.238, 8.36, 21.367], [9.019, 4.893, 19.267], [0.385, 8.516, 15.241], [8.948, 8.391, 19.166], [5.098, 6.609, 21.086], [3.985, 4.859, 21.379], [2.572, 10.116, 20.893], [1.258, 4.905, 18.971], [3.774, 1.219, 15.652], [9.778, 10.453, 13.976], [2.703, 9.799, 15.157], [3.123, 9.239, 11.639], [10.051, 1.835, 15.321], [9.214, 3.162, 17.442], [1.359, 3.125, 17.069], [1.458, 6.166, 14.603], [1.692, 3.385, 11.898], [6.338, 7.957, 18.745]]}, "structure_after_r2SCAN": {"cell_angstrom": [10.5, 10.5, 28.0], "elements": "O O O O O O Si O Si Si Si O O O O O Si Si Si O O O O O O Si Si Si O O O Si O O O O Si O O O O Si O O O O Si Si O O Si Si O O Si O O O O O Si Si Si Si O O O Si O O O Si O O Hf O O Hf O Hf O O O Hf O Hf O O O O Hf O Hf Hf Hf Hf O O O O O O Hf O O O Hf O Hf O O O O Hf O O Hf Hf O O O Hf O O Hf O Hf O O O Hf Hf O O O Hf Hf O O O O Hf O O O La La O O O O La La O", "tags": "1011100110110100010100100110001000010111100100001000111100111110010101012111221222212211122121112112112221111211222212122112211221112212211122211111111111", "positions_angstrom": [[8.148, 2.739, 9.599], [5.072, 6.774, 6.397], [5.111, 6.362, 10.05], [7.615, 4.644, 11.337], [0.875, 8.267, 11.933], [7.881, 7.636, 6.06], [1.552, 8.604, 6.402], [2.695, 3.64, 13.698], [4.502, 4.944, 9.527], [4.148, 9.952, 6.235], [7.037, 0.728, 11.593], [3.437, 4.198, 10.413], [2.979, 3.093, 6.304], [4.12, 7.875, 14.531], [3.766, 5.393, 8.127], [9.77, 1.144, 8.491], [4.413, 2.364, 6.536], [5.574, 8.806, 17.669], [8.202, 1.289, 8.895], [5.863, 4.007, 9.439], [1.189, 4.68, 7.886], [5.832, 3.13, 6.228], [3.884, 0.628, 10.212], [2.469, 7.542, 7.267], [9.342, 5.638, 5.339], [0.701, 6.741, 11.378], [4.552, 9.87, 11.024], [9.357, 4.074, 5.785], [6.7, 7.83, 8.251], [0.802, 9.751, 7.266], [1.048, 6.651, 9.786], [0.252, 5.694, 8.747], [4.373, 0.968, 5.687], [9.897, 6.681, 7.746], [2.63, 5.498, 5.804], [7.623, 7.074, 10.428], [3.447, 0.871, 8.689], [6.501, 2.266, 11.487], [0.938, 9.999, 9.97], [6.432, 6.36, 15.169], [9.658, 6.436, 11.806], [7.42, 2.819, 6.508], [1.883, 1.278, 8.505], [8.643, 3.967, 14.566], [0.444, 3.66, 5.697], [4.423, 2.023, 8.124], [1.805, 4.212, 6.429], [0.62, 0.262, 8.505], [5.414, 8.825, 10.193], [3.784, 10.035, 7.827], [9.432, 7.019, 6.206], [6.34, 7.835, 6.674], [8.186, 0.381, 12.637], [9.552, 5.077, 9.662], [6.208, 7.49, 9.752], [1.649, 5.732, 12.15], [8.34, 2.939, 5.099], [7.462, 1.465, 7.441], [1.947, 8.538, 18.523], [5.632, 10.464, 12.064], [4.921, 6.78, 15.439], [8.58, 5.804, 10.79], [10.183, 3.515, 14.365], [3.541, 6.37, 6.852], [8.438, 3.956, 7.183], [7.542, 0.302, 10.02], [2.795, 9.296, 5.53], [6.978, 3.433, 10.471], [5.598, 9.187, 6.11], [1.305, 0.288, 12.577], [0.24, 7.899, 5.663], [1.569, 9.656, 11.455], [8.492, 3.282, 20.549], [7.448, 5.025, 17.639], [3.184, 6.702, 18.426], [4.873, 7.409, 16.982], [8.492, 10.284, 20.55], [4.654, 1.529, 21.046], [10.444, 3.302, 12.807], [1.988, 6.778, 22.141], [8.536, 1.531, 22.506], [11.02, 6.78, 20.747], [11.019, 3.28, 20.749], [8.231, 3.165, 18.364], [3.283, 5.028, 22.517], [1.988, 3.278, 22.142], [10.982, 4.761, 15.127], [1.872, 1.593, 18.706], [9.743, 6.8, 16.924], [8.535, 5.03, 22.504], [7.243, 3.277, 22.136], [4.664, 3.272, 17.132], [9.906, 5.029, 21.034], [3.164, 3.358, 18.46], [5.629, 1.425, 17.171], [8.324, 10.228, 18.37], [0.842, 1.528, 22.562], [3.897, 5.508, 15.517], [4.406, 1.424, 18.854], [6.096, 1.527, 22.567], [1.805, 6.74, 16.792], [4.525, 8.637, 18.989], [1.989, 10.277, 22.142], [0.842, 5.03, 22.563], [3.242, 6.782, 20.56], [7.196, 2.632, 16.601], [10.99, 5.042, 17.226], [6.66, 10.027, 17.056], [3.927, 3.388, 15.169], [11.018, 10.278, 20.751], [1.747, 10.461, 16.726], [5.676, 3.707, 14.43], [5.766, 10.278, 20.754], [7.242, 6.777, 22.135], [3.283, 1.532, 22.518], [6.095, 8.527, 22.567], [2.946, 10.332, 18.485], [9.906, 1.529, 21.034], [9.641, 1.412, 18.797], [3.241, 3.283, 20.559], [8.493, 6.782, 20.549], [8.385, 6.681, 18.42], [4.373, 5.135, 18.946], [3.283, 8.531, 22.516], [4.655, 8.528, 21.044], [9.642, 10.259, 16.746], [11.025, 8.501, 17.021], [6.096, 5.028, 22.567], [8.535, 8.53, 22.504], [7.115, 1.433, 18.716], [11.006, 1.632, 17.178], [7.072, 4.424, 15.542], [0.841, 8.527, 22.564], [5.767, 3.278, 20.754], [4.345, 9.925, 17.01], [7.243, 10.277, 22.136], [9.906, 8.528, 21.034], [9.668, 5.093, 18.944], [0.9, 8.65, 14.997], [9.611, 8.567, 18.824], [5.767, 6.777, 20.752], [4.654, 5.028, 21.046], [3.241, 10.284, 20.56], [1.912, 5.061, 18.665], [4.376, 1.386, 15.335], [9.885, 10.492, 14.066], [3.204, 10.025, 14.801], [3.183, 9.259, 11.662], [10.537, 2.008, 15.067], [9.829, 3.336, 17.177], [1.95, 3.27, 16.786], [1.99, 6.392, 14.315], [1.896, 3.213, 11.723], [6.99, 8.169, 18.38]]}, "run_times": ["melt and quench of 2 cells with the learned potential PET-MAD, 64 runs (154 atoms): 1,943 to 4,357 s each on 4 vCPUs (AMD EPYC, Intel Xeon).", "r²SCAN relaxation, 128 runs (154 atoms): 103 to 865 s each on 16 vCPUs (AMD EPYC, Intel Xeon).", "HSE06 single point, 4 runs (154 atoms): 361 to 417 s each on 16 vCPUs (AMD EPYC)."]}